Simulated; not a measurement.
{"formula": "EuPtGe3", "space_group": "I4mm", "property": "magnetic ordering temperature, exchange couplings and magnons", "method": {"name": "r²SCAN+U (U = 5.4 eV on Eu) linear response, with a classical Monte Carlo", "program": "The DFT code and UppASD 6.0.2"}, "notes": ["The spins are turned slightly, with all the electrons free to relax, and the energy is mapped on E = −Σ J e·e over pairs of unit vectors, so a positive J favours parallel spins.", "The Curie–Weiss temperature is much rougher than an ordering temperature, and can have the wrong sign where couplings compete.", "A coupling's neighbours are the number of such pairs that an atom of its first site has, on average.", "The values leave out spin–orbit coupling.", "The remaining notes are on the crystal's structure and ground state.", "r²SCAN puts Eu's filled 4f levels too high, which narrows the gap of a compound of divalent Eu or closes it, and its volume can be 5% too small.", "r²SCAN can choose the wrong magnetic order in a metal."], "caution": "Some of these results are doubtful; see the notes after them.", "values": {"neel_temperature_K": 12, "mean_field_temperature_K": 13, "curie_weiss_temperature_K": -17, "model_keeps_the_order": true, "magnon_bandwidth_meV": 1.3, "mean_spins_with_what_they_induce_μB": {"Eu": 7.0}, "chief_couplings": [{"pair": "Eu–Eu", "distance_Å": 4.48, "neighbours": 4, "spins": "parallel", "J_meV": 0.03}, {"pair": "Eu–Eu", "distance_Å": 5.93, "neighbours": 8, "spins": "opposed", "J_meV": -0.07}, {"pair": "Eu–Eu", "distance_Å": 6.33, "neighbours": 4, "spins": "parallel", "J_meV": -0.12}, {"pair": "Eu–Eu", "distance_Å": 8.68, "neighbours": 16, "spins": "opposed", "J_meV": -0.12}, {"pair": "Eu–Eu", "distance_Å": 10.02, "neighbours": 2, "spins": "parallel", "J_meV": 0.16}, {"pair": "Eu–Eu", "distance_Å": 10.02, "neighbours": 8, "spins": "parallel", "J_meV": -0.02}, {"pair": "Eu–Eu", "distance_Å": 10.74, "neighbours": 8, "spins": "opposed", "J_meV": -0.11}]}, "structure": {"cell": {"a": 4.479, "c": 10.023}, "sites": [["Eu", "2a", 0, 0, 0], ["Pt", "2a", 0, 0, 0.3499], ["Ge", "2a", 0, 0, 0.594], ["Ge", "4b", 0, 0.5, 0.2408]], "relaxed_in": "r²SCAN", "starting_structure": "a measured one from the Crystallography Open Database"}, "measured": ["The measured magnetic order is antiferromagnetic, down to 1.8 K, by magnetic susceptibility, on a single crystal (Kumar et al., arXiv:1011.4876, 2010).", "The measured Néel temperature is 11 K, by heat capacity, on a single crystal (Kumar et al., arXiv:1011.4876, 2010).", "A real order can be non-collinear, or repeat over a longer distance than any of the few arrangements that are calculated."], "ground_state": {"method": "r²SCAN", "program": "dft", "energy_above_hull_meV_per_atom": 0, "magnetic_order": "antiferromagnetic"}, "notes_on_the_results": {"notes": ["Europium's couplings are weak, so they can be sensitive to the PAW data, to the U, and to the orbitals on which that acts, which here are orthogonalised pseudo-atomic ones.", "In this calculation it is a metal.", "All of one atom's couplings add up to: Eu +3.35 meV. In such a sum each counts as positive where it favours this order. The model fades them out between 12 and 24 Å, and each sum is of the faded ones, though the chief couplings are given whole. In the model, parallel spins lie 3.9 meV per spin above this order, with the structure held.", "In the model this order is stable against every small turn, so no spiral, canting or other order lies lower.", "The magnons are from linear spin-wave theory without anisotropy, and long waves travel at 1.1 km/s in the fastest direction. The long waves' speed in the slowest direction couldn't be settled. But the long waves depend too much on distant couplings for that to be given as a value. The higher magnons would be broadened by the electrons' spin flips.", "The response is on a k-mesh of 432 points, with a smearing of 0.1 eV.", "A metal's distant couplings converge slowly. In our test on 142 metals of up to 16 atoms, by the force theorem, a k-mesh 1.5 times as fine, with the couplings faded out by 36 Å, changed the mean-field temperature by a median 1%. It changed those stiffnesses and magnon speeds that we would give as values by a median 3%, and one in ten by over 14%, and it reversed the order's stability against small turns in 9 of the metals."]}, "run_times": {"this_property": ["r²SCAN+U single point (10 atoms, 72 k-points, spin-polarised, light settings): 13 s on 4 vCPUs (AMD EPYC).", "r²SCAN+U single point with exchange couplings (10 atoms, 432 k-points, spin-polarised): 12 min on 16 vCPUs (Intel Xeon).", "UppASD, classical Heisenberg Monte Carlo temperature scan with the model's ground state and spin waves (2 spins and 556 couplings per cell, supercells of some thousands of spins): 3.9 min on 2 vCPUs (AMD EPYC).", "Together these used 3.3 vCPU-hours."]}}